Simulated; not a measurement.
{"formula": "Ca3Cu4Si4", "space_group": "Immm", "property": "optical response and colour of a metal", "method": {"name": "r²SCAN", "program": "dft", "known_error": "In our tests on 21 metals, its reflectance near 633 nm missed the measured one by 4 percentage points in the median, but by 19 to 28 in copper, TiN and AuAl₂, and in an earlier test by 38 in VN."}, "notes": ["The spectrum is that of independent particles, without local fields or spin–orbit coupling. The free electrons' damping isn't calculated, but taken as 0.1 eV. The transitions between bands are smeared by 0.1 eV, and their lifetimes, which would smooth peaks and dips, are left out.", "A reflectance is a flat surface's at normal incidence, and the colour is that of its mirror reflection in daylight. They and ε are means over polarisations. The film is free-standing and has that mean ε, and the sunlight is AM1.5G. The sphere is far smaller than the wavelength, and a value for a range is a mean over photon energy. The dip is the lowest clear local minimum from 390 to 750 nm, and its place is only rough.", "r²SCAN puts the filled d bands of Cu too high, so any transitions from them begin too low, in a true metal by some tenths of an eV.", "The lowest plasmon is taken as the first energy at which ε₁ rises through zero with an ε₂ under 2, or under 5 if that zero is sharp. The strongest peak of energy loss can lie far higher. Over 8 eV ε₁ often grazes zero, so the plasmon can be many eV wide, and another zero could have counted. Its energy hasn't been tested against measurement."], "caution": "The crystal's structure or ground state is in some doubt; see the notes after the results.", "values": {"unscreened_plasma_energy_of_free_electrons_eV": 3.95, "least_unscreened_plasma_energy_over_polarisations_eV": 3.58, "polarisation_of_plasmon_and_onset": "along a", "lowest_plasmon_eV": 14.84, "interband_onset_eV": null, "reflectance_percent": {"450 nm": 42, "550 nm": 38, "633 nm": 36, "650 nm": 36}, "permittivity_at_633_nm": {"ε1": 4.5, "ε2": 9.3}, "dip_in_reflectance": {"wavelength_nm": 690, "reflectance_percent": 36}, "interband_ε2": {"0.5 eV": 43, "0.75 eV": 26, "1 eV": 20, "1.25 eV": 14, "1.5 eV": 10, "2 eV": 9.4, "3 eV": 13, "5 eV": 6.8}, "colour_CIELAB": {"L*": 68, "a*": 1, "b*": -5, "C*": 5}, "sunlight_absorbed_by_an_opaque_piece_percent": 50, "daylight_through_a_10_nm_film_percent": 38, "width_of_hyperbolic_range_eV": 0.0, "absorption_of_a_small_sphere_in_water_um2_per_um3": {"400 to 700 nm": 15, "700 to 1350 nm": 11}, "mean_interband_ε2_from_800_to_2500_nm": 21}, "structure": {"cell": {"a": 4.199, "b": 6.619, "c": 13.623}, "sites": [["Ca", "2a", 0, 0, 0], ["Ca", "4j", 0.5, 0, 0.3711], ["Cu", "8l", 0, 0.3116, 0.3297], ["Si", "4h", 0, 0.1787, 0.5], ["Si", "4i", 0, 0, 0.2203]], "relaxed_in": "r²SCAN", "starting_structure": "a calculated one from the Alexandria database"}, "ground_state": {"method": "r²SCAN", "program": "dft", "energy_above_hull_meV_per_atom": 74, "magnetic_order": "none"}, "notes_on_the_results": {"notes": ["The free electrons' plasma energy is 3.95 eV (4.4 along a, 3.6 along b and 3.8 along c). The plasmon is given for light polarised along a, where the crystal conducts best. That polarisation's ε₁ first rises through zero at 1.42 eV, but with an ε₂ of 11 that is too damped to count as a plasmon. The lowest zero that is sharp, or has little loss, is the plasmon at 14.84 eV.", "Up to 8 eV, the mean ε₂ of the transitions between bands has a local peak of 15 at 3.6 eV. For light polarised along a, the ε₂ of the transitions between bands is already over 1 at 0.3 eV, the lowest energy that is looked at, so no onset is given. A clear window, in which it stays under 1 just above the plasmon, is looked for only where the plasmon lies under 5 eV.", "At 633 nm, depending on the polarisation, it reflects 40% along a, 31% along b and 39% along c, a contrast of 9 points.", "Between 0.5 and 5 eV, a small sphere of it in water absorbs with its most prominent peak at 1.62 eV, where its cross-section for each volume is 18 μm² per μm³ and ε is −1.8 + 7.6i for the polarisation that absorbs most. By 5 eV that cross-section has risen further, to 75. The sphere's plasmon needs ε₁ near −3.5 and a small ε₂.", "From 1.42 eV to 1.68 eV, ε₁ is negative for one polarisation and positive for another, and that is the widest of several such stretches. But to count as hyperbolic it has to be larger in size than ε₂ in both, and no such range is 0.05 eV wide. Within that stretch it comes nearest at 1.64 eV, where ε is 1.4 + 12i along a, −1.3 + 7.3i along b and 0.00 + 8.2i along c.", "The remaining notes are on the crystal's structure and ground state.", "Another structure of this formula, one from Alexandria in space group Immm too but with its atoms arranged differently, lies 69 meV per atom below the crystal."]}, "run_times": {"this_property": ["r²SCAN single point with independent-particle optics (11 atoms, 432 k-points, 135 bands, k·p interpolation between the k-points): 3.2 min on 4 vCPUs (Intel Xeon)."]}}